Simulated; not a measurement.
{"formula": "AgPb2Br5", "space_group": "C2/c", "property": "electric field gradients and quadrupole couplings", "method": {"name": "r²SCAN+rVV10", "program": "dft", "known_error": "In our tests on 74 crystals, 83 quadrupole couplings of various elements lay typically 10% from the measured ones, and within 25% four times in five, though small ones can be far off."}, "notes": ["The gradients are for atoms at rest. Vzz is the tensor's principal value of largest size. A coupling is the size of eQVzz/h, for the isotope's tabulated quadrupole moment Q (Stone, IAEA, INDC(NDS)-0833, 2021). A site's number counts its element's sites in the structure's order.", "Spin–orbit coupling is left out, which can move the gradients at and beside Pb. In our tests it moved some heavy elements' by next to nothing, and Bi's in Bi₂Se₃ by over half.", "We haven't compared a gradient at Pb with measurement, so the known error doesn't cover it.", "The remaining notes are on the crystal's structure and ground state.", "r²SCAN+rVV10 puts Cu's and Ag's filled d levels too high, so such a compound's gap is typically 1 to 2 eV too narrow, and can close.", "With spin–orbit coupling a gap in r²SCAN+rVV10 is usually too narrow, so it needn't be nearer the real one than the gap without."], "caution": "Some of these results are doubtful; see the notes after them.", "values": {"sites": {"Ag": {"Vzz_1e21_V_per_m2": -2.39, "asymmetry": 0.85}, "Pb": {"Vzz_1e21_V_per_m2": 7.83, "asymmetry": 0.26}, "Br1": {"Vzz_1e21_V_per_m2": 10.7, "asymmetry": 0.39, "Vzz_axis": "at 24° to its shortest bond (to Pb)", "isotope": "79Br", "quadrupole_coupling_size_MHz": 79.8, "highest_NQR_line_MHz": 40.9}, "Br2": {"Vzz_1e21_V_per_m2": 11.7, "asymmetry": 0.76, "Vzz_axis": "at 77° to its shortest bond (to Ag)", "isotope": "79Br", "quadrupole_coupling_size_MHz": 87.4, "highest_NQR_line_MHz": 47.7}, "Br3": {"Vzz_1e21_V_per_m2": 7.26, "asymmetry": 0.48, "Vzz_axis": "at 47° to its shortest bond (to Ag)", "isotope": "79Br", "quadrupole_coupling_size_MHz": 54.2, "highest_NQR_line_MHz": 28.1}}}, "structure": {"cell": {"a": 16.569, "b": 7.035, "c": 7.978, "beta": 96.23}, "sites": [["Ag", "4c", 0.25, 0.25, 0], ["Pb", "8f", 0.1041, 0.231, 0.566], ["Br", "4e", 0, 0.0761, 0.25], ["Br", "8f", 0.0873, 0.3811, 0.9235], ["Br", "8f", 0.2212, 0.0876, 0.3176]], "relaxed_in": "r²SCAN+rVV10", "starting_structure": "a measured one from the Crystallography Open Database"}, "ground_state": {"method": "r²SCAN+rVV10", "program": "dft", "energy_above_hull_meV_per_atom": 0, "magnetic_order": "none"}, "notes_on_the_results": {"notes": ["By Löwdin's projections, Br1's p orbital along the axis of Vzz holds 1.73 electrons, and the two across it 1.83 each on average; Br2's p orbital along the axis of Vzz holds 1.71 electrons, and the two across it 1.85 each on average; Br3's p orbital along the axis of Vzz holds 1.80 electrons, and the two across it 1.83 each on average. These counts move charge from anions to cations, so they compare only between sites with like neighbours, and to about 0.03 electron. In our tests an imbalance of under 0.2 electron followed the gradient poorly.", "Where the asymmetry is near 1, Vzz's sign and axis say little."]}, "run_times": {"this_property": ["r²SCAN+rVV10 single point with electric field gradients (16 atoms, 100 k-points): 13 s on 16 vCPUs (AMD EPYC).", "r²SCAN+rVV10 single point (16 atoms, 100 k-points): 15 s on 16 vCPUs (AMD EPYC).", "Together these used 7.5 vCPU-minutes."]}}